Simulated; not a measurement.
{"formula": "Co5Al4Ge", "space_group": "P4/mmm", "property": "magnetic moments under pressure", "method": {"name": "r²SCAN, from cells of slightly less and more volume with the shape and atoms relaxed, at 0 K", "program": "dft", "known_error": "In our tests of r²SCAN on three strongly magnetic metals, the net moment's fall with pressure was within 12% of the measured one in two of them, but three times too small in YFe₂, and in 29 crystals whose d ln m/d ln V was 1 or more, another meta-GGA found no magnetic order in half, and typically differed by a factor of two in the rest."}, "notes": ["The remaining notes are on the crystal's structure and ground state.", "r²SCAN puts the magnetic metals Cr, Fe and Co too low in energy beside many of their compounds, so one that has been made can seem unstable, most of all where that element is among its competing phases.", "r²SCAN can give a metal moments that are too large, or that the real one lacks, and can choose the wrong order."], "caution": "The crystal's structure or ground state is in some doubt; see the notes after the results.", "values": {"log_moment_slope_with_log_volume": 2.28, "hydrostatic_bulk_modulus_GPa": 182}, "structure": {"cell": {"a": 2.873, "c": 13.932}, "sites": [["Co", "1a", 0, 0, 0], ["Co", "2g", 0, 0, 0.2006], ["Co", "2g", 0, 0, 0.4039], ["Al", "2h", 0.5, 0.5, 0.0998], ["Al", "2h", 0.5, 0.5, 0.2975], ["Ge", "1d", 0.5, 0.5, 0.5]], "relaxed_in": "r²SCAN", "starting_structure": "a calculated one from the Alexandria database"}, "ground_state": {"method": "r²SCAN", "program": "dft", "energy_above_hull_meV_per_atom": 37, "magnetic_order": "antiferromagnetic", "kind_of_order_is_decided_in_this_method": false}, "notes_on_the_results": {"notes": ["With 2% less and more volume (steps of 0.02 in ln V), and the shape and atoms relaxed, in the same magnetic order, the pressure changes by +3.82 and −3.47 GPa, which is a bulk modulus of 182 GPa. Each 1% of volume changes a by 0.35% and c by 0.30%.", "The integral of the spin density's size, which is 0.42 μB per atom, changes by −4.48% when squeezed and by +4.65% when stretched, so d ln m/d ln V is 2.28.", "The remaining notes are on the crystal's structure and ground state.", "The magnetic order is undecided, since the lowest states are too close to rank with confidence."]}, "run_times": {"this_property": ["r²SCAN relaxation in a fixed cell, 5 runs (20 atoms, 392 k-points, spin-polarised): from 29 s (1 step) to 60 s (3 steps) on 16 vCPUs (AMD EPYC), summing to 4.0 min."]}}